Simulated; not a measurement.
{"formula": "Mg2InGa", "space_group": "P4/mmm", "property": "plasma frequency and Fermi velocity", "method": {"name": "r²SCAN", "program": "The DFT code and BoltzTraP2 26.3.1", "known_error": "In our tests on 28 metals, its plasma frequencies missed the measured ones by 13% in the median and were mostly too high, most of all in the magnets Fe and FeSn, at 1.7 and 2.6 times the measured."}, "notes": ["BoltzTraP2 interpolated the bands from 1440 irreducible k-points. The sums over the Fermi surface are at 300 K, without spin–orbit coupling. The plasma frequency is Drude's, unscreened. All electrons are taken to have one mean free path λ, which isn't calculated. Correlations that make electrons heavier are left out."], "caution": "The crystal's structure or ground state is in some doubt; see the notes after the results.", "values": {"plasma_frequency_eV": 9.36, "rms_fermi_velocity_1e5_m_per_s": 14.0, "resistivity_times_mean_free_path_1e-16_ohm_m2": 8.19, "lowest_plasma_frequency_eV": 8.92, "highest_plasma_frequency_eV": 9.57, "resistivity_times_mean_free_path_along_best_axis_1e-16_ohm_m2": 7.93, "resistivity_times_mean_free_path_along_worst_axis_1e-16_ohm_m2": 8.77}, "structure": {"cell": {"a": 3.141, "c": 8.359}, "sites": [["Mg", "2g", 0, 0, 0.2733], ["In", "1c", 0.5, 0.5, 0], ["Ga", "1d", 0.5, 0.5, 0.5]], "relaxed_in": "r²SCAN", "starting_structure": "a calculated one from the Alexandria database"}, "ground_state": {"method": "r²SCAN", "program": "dft", "energy_above_hull_meV_per_atom": 24, "magnetic_order": "none"}, "notes_on_the_results": {"notes": ["The plasma frequency is 9.57 eV in the ab plane and 8.92 along c, with a root mean square of 9.36. On their own k-mesh, these sums have 0.35 states per eV and atom at the Fermi level.", "The resistivity times λ is 7.93 × 10⁻¹⁶ Ω m² in the ab plane and 8.77 along c, with a harmonic mean of 8.19.", "The remaining notes are on the crystal's structure and ground state.", "The crystal's relaxation moved far from the starting structure."]}, "run_times": {"this_property": ["r²SCAN single point with band energies, 6 runs (4 atoms, 588 k-points): from 8 s (bands at 98 k-points) to 13 s (bands at 576 k-points) on 4 vCPUs (AMD EPYC), summing to 62 s.", "r²SCAN single point with band energies (4 atoms, 588 k-points, bands at 1,440 k-points): 8 s on 16 vCPUs (AMD EPYC).", "BoltzTraP2, band interpolation and Boltzmann transport, 4 runs (4 atoms, 4 bands): from 9 s (576 irreducible k-points) to 18 s (1,440 irreducible k-points) on 4 vCPUs, summing to 48 s.", "Together these used 9.5 vCPU-minutes."]}}